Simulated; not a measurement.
{"title": "Co-reactant's ligand exchange, on α-cristobalite SiO₂(101) with 4.9 single silanols per nm²: first Co(iPr-amd)₂ binds at O–H and loses iPr-amd as HiPr-amd; and in this step NH₃ replaces the grafted group's iPr-amd with NH₂, releasing HiPr-amd", "sort": "co-reactant's ligand exchange", "process": "Steps of this sort occur in a co-reactant's half-cycle of atomic layer deposition. These molecules and this surface are one of many combinations that were calculated for comparison, and need not be a working process.", "equation": "O–Co(iPr-amd)* + NH₃ → O–Co(NH₂)* + HiPr-amd", "notation": "A star marks what is bound to the surface. The atoms before a grafted atom count the surface's hydrogens that its ligands have taken, and it may be bonded to more. iPr-amd is N,N'-diisopropylacetamidinato.", "surface": "α-cristobalite SiO₂(101) with 4.9 single silanols per nm², carrying the product of O–H* + Co(iPr-amd)₂ → O–Co(iPr-amd)* + HiPr-amd. As first prepared, its Co atom was bonded to one O and one OH of the face's own", "molecules": ["Co(iPr-amd)₂, bis(N,N'-diisopropylacetamidinato)cobalt", "NH₃, ammonia", "HiPr-amd, N,N'-diisopropylacetamidine"], "series": [{"series": "on α-cristobalite SiO₂(101) with 4.9 single silanols per nm²: first M(iPr-amd)₂ binds at O–H and loses iPr-amd as HiPr-amd; and in this step NH₃ replaces the grafted group's iPr-amd with NH₂, releasing HiPr-amd", "what_changes": "the central atom M", "here": "Co"}, {"series": "on α-cristobalite SiO₂(101) with 4.9 single silanols per nm²: first CoL₂ binds at O–H and loses L as HL; and in this step NH₃ replaces the grafted group's L with NH₂, releasing HL", "what_changes": "the ligand L", "here": "iPr-amd"}, {"series": "on α-cristobalite SiO₂(101) with 4.9 single silanols per nm²: first Co(iPr-amd)₂ binds at O–H and loses iPr-amd as HiPr-amd; and in this step HY replaces the grafted group's iPr-amd with Y, releasing HiPr-amd", "what_changes": "the molecule HY", "here": "NH₃"}], "method": {"slab": "The slab was cut from the bulk crystal, with two sheets of tetrahedra. Its lowest layers are held at the bulk's places, and their cut bonds are capped with H. Its top was annealed with the learned potential PET-MAD-S 1.6, and r²SCAN+rVV10 then chose among several forms. The cell has r²SCAN+rVV10's own lattice constants. For this record DFT relaxed all but the 40 held atoms of the slab's 139 (CoSi₃₂C₈H₃₂N₂O₆₄), in a periodic cell of 12.86 by 12.86 Å at 99° (1.63 nm²) that is 27.5 Å high.", "dft": "Plane-wave PAW DFT in our DFT code, with a cutoff of 540 eV (around which the plane waves fade out), the Γ point alone, Gaussian smearing of 0.01 eV and a dipole correction. Each gas is one molecule in a box, at the same cutoff. Structures were converged on r²SCAN+rVV10's own forces, to 0.03 eV/Å unless a doubt says otherwise, by our optimiser, in which a learned potential only chooses the next point. Each energy is then a single point with a search for lower electronic states, magnetic ones included. The values in HSE06-D3(BJ), rev-vdW-DF2, RPBE and ωB97M-V are such single points on r²SCAN+rVV10's structures, and not those methods' own minima or saddles. RPBE has no dispersion term, so can put a state that dispersion binds, as it does a large adsorbed molecule, far too high.", "search": "Paths were searched with the potential PET-MAD (PET-MAD-S 1.6, learned from r²SCAN without spin), with D3(BJ) added. From 6 choices of reacting atoms it relaxed 224 poses with the bonds half made, tried to climb from 32 of them to saddles, and drove the bonds from 52 other starts, and found 4 paths, repeats included. The choices were of these sorts: at the grafted Co, with the molecule's hydrogen going straight to the iPr-amd; at the grafted Co, with the molecule's proton passed on by an OH bonded to one Si; at the grafted Co, with the molecule's proton passed on by an OH bonded to one Co and one Si. A second learned potential made 163 further searches for saddles and relaxed 200 poses of the adsorbed gas. The path that is given began as the second potential's proposal. 4 of the lowest paths were then tried in DFT. The record gives one that runs downhill from the gas if there is one, and otherwise the lowest, preferring those without side reactions. Each saddle has a negative curvature in DFT, and was followed down on both sides. A lower path, or another reaction altogether, may exist. Any barrier between the gas and the path's start wasn't searched for in DFT.", "zero_point_terms": "They are harmonic, from the vibrations of 15 atoms at and around the reacting bonds, with all the others held. Each is for r²SCAN+rVV10's own states, and needn't suit a method whose value is between others. None is given for a value whose free molecule isn't wholly among those atoms.", "warnings": "The optimiser's points go through the program's interface for dynamics, which can warn of a trajectory's energy whenever the search jumps to an unrelated structure. A real change of electronic state at a given structure shows against its single point, and is then listed as a doubt."}, "known_errors": ["This sort of step missed our check against measurements. Against 4 measured apparent activation energies, of silanes with silica's OH and of water with Al–CH₃, with zero-point terms added, r²SCAN+rVV10 was off by 0.27 eV on average (31% of their mean size), and too low in 2. On the same structures the error was 0.26 eV (30%) in HSE06-D3(BJ), 0.28 eV (33%) in rev-vdW-DF2, 0.48 eV (56%) in RPBE. Of 5 differences over 0.3 eV between those cases, r²SCAN+rVV10 had the right sign in 3, and was off by 0.45 eV (55%) on average. One reference was measured in supercritical CO₂, and one is our slope through two measured rates. No barrier of a metal precursor, or on a nitride, was checked. As a rough test of energies, one molecule's ligand exchanges in r²SCAN+rVV10 released this share of a whole cycle's measured heat, which includes the film's condensation: 72% for Al₂O₃.", "In 97 random steps of this kind, searched with one potential, a second search with twice the tries found a path more than 0.1 eV lower, or one with no barrier, in 16, where barriers averaged 0.9 eV. Three slower ones hadn't ended, and neither search can find a mechanism that wasn't among its routes.", "On our structures, mostly of non-metals, VASP's single points repeated 133 of r²SCAN+rVV10's barriers to 0.008 eV on average (1% of their mean size), and 159 reaction energies to 0.012 eV (1%). A finer k-mesh moved such values by under 0.01 eV on average (under 1%), and by 0.17 eV at most.", "Energies are electronic ones, extrapolated to no smearing, with no zero-point, thermal or entropy terms and no spin–orbit coupling. They hold for this slab and coverage, and the slab's size wasn't varied for this case."], "doubts": ["Some of these results are doubtful; see the notes after them."], "reacting_bonds": {"site_and_mechanism": "at the grafted Co, with the molecule's hydrogen going straight to the iPr-amd", "bonds_to_form": ["H141–N116", "Co112–N140"], "bonds_to_break": ["N140–H141"], "bonds_free_to_break_or_stay": ["Co112–N116", "Co112–N119"]}, "outcome": "One saddle was found on the path. The path's largest rise is from the adsorbed complex to the products apart.", "values": [{"quantity": "barrier", "definition": "The energy of the saddle less that of the adsorbed complex. The path itself starts 0.05 eV above the latter, and no barrier between those two was calculated.", "eV": {"r²SCAN+rVV10": 0.7, "HSE06-D3(BJ)": 0.72, "rev-vdW-DF2": 0.71, "RPBE": 0.65, "ωB97M-V": 0.79}, "agreement": "The slab's 4 methods with dispersion span 0.09 eV, or 13% of r²SCAN+rVV10's value.", "zero_point_term_to_add_eV": {"r²SCAN+rVV10": -0.14}}, {"quantity": "saddle's energy from the gas", "definition": "The energy of the saddle less that of the reactants apart. It's negative where the saddle lies below the gas's level.", "eV": {"r²SCAN+rVV10": -0.31, "HSE06-D3(BJ)": -0.26, "rev-vdW-DF2": -0.27, "RPBE": 0.13, "ωB97M-V": -0.14}, "agreement": "The slab's 4 methods with dispersion agree on the sign, and span 0.17 eV, or 55% of r²SCAN+rVV10's value. RPBE, without dispersion, has the opposite sign to r²SCAN+rVV10.", "zero_point_term_to_add_eV": {"r²SCAN+rVV10": -0.02}}, {"quantity": "reverse barrier", "definition": "The energy of the saddle less that of the path's end.", "eV": {"r²SCAN+rVV10": 0.25, "HSE06-D3(BJ)": 0.22, "rev-vdW-DF2": 0.29, "RPBE": 0.18, "ωB97M-V": 0.35}, "agreement": "The slab's 4 methods with dispersion span 0.13 eV, or 52% of r²SCAN+rVV10's value.", "zero_point_term_to_add_eV": {"r²SCAN+rVV10": -0.11}}, {"quantity": "largest rise", "definition": "Each method's own largest rise from one state to a later one, between the reactants and the products, among the states that it calculated. In r²SCAN+rVV10 it's from the adsorbed complex to the products apart.", "eV": {"r²SCAN+rVV10": 2.13, "HSE06-D3(BJ)": 2.15, "rev-vdW-DF2": 1.88, "RPBE": 0.65, "ωB97M-V": 2.18}, "agreement": "The slab's 4 methods with dispersion span 0.30 eV, or 14% of r²SCAN+rVV10's value."}, {"quantity": "adsorption energy", "definition": "The energy of the adsorbed complex less that of the reactants apart. It's negative where the gas binds, before it reacts. Only places near the reacting sites were searched.", "eV": {"r²SCAN+rVV10": -1.02, "HSE06-D3(BJ)": -0.98, "rev-vdW-DF2": -0.98, "RPBE": -0.51, "ωB97M-V": -0.93}, "agreement": "The slab's 4 methods with dispersion agree on the sign, and span 0.09 eV, or 9% of r²SCAN+rVV10's value. RPBE, without dispersion, has the same sign as r²SCAN+rVV10.", "zero_point_term_to_add_eV": {"r²SCAN+rVV10": 0.13}}, {"quantity": "reaction energy", "definition": "The energy of the products apart less that of the reactants apart. It's negative where the step releases energy. The surface after was relaxed from this path's end, and may not be in its lowest form.", "eV": {"r²SCAN+rVV10": 1.11, "HSE06-D3(BJ)": 1.17, "rev-vdW-DF2": 0.9, "RPBE": 0.13, "ωB97M-V": 1.25}, "agreement": "The slab's 4 methods with dispersion agree on the sign, and span 0.35 eV, or 32% of r²SCAN+rVV10's value. RPBE, without dispersion, has the same sign as r²SCAN+rVV10."}, {"quantity": "reaction energy to the lowest product found", "definition": "The same equation's energy, to the lowest product of a separate search over sites and conformers, which a learned potential proposed and DFT relaxed. No path to that product was calculated. This case's series take this value. Its route or site, before it relaxed: at the grafted Co, with the molecule's hydrogen going straight to the iPr-amd. In it Co112 is bonded to O98, N140 and O104; N140 is bonded to H142, H143 and Co112.", "eV": {"r²SCAN+rVV10": 0.82, "HSE06-D3(BJ)": 0.87, "rev-vdW-DF2": 0.71, "RPBE": 0.11, "ωB97M-V": 0.96}, "agreement": "The slab's 4 methods with dispersion agree on the sign, and span 0.25 eV, or 30% of r²SCAN+rVV10's value. RPBE, without dispersion, has the same sign as r²SCAN+rVV10."}, {"quantity": "reaction energy before anything leaves", "definition": "The energy of the path's end less that of the reactants apart.", "eV": {"r²SCAN+rVV10": -0.56, "HSE06-D3(BJ)": -0.48, "rev-vdW-DF2": -0.56, "RPBE": -0.05, "ωB97M-V": -0.49}, "agreement": "The slab's 4 methods with dispersion agree on the sign, and span 0.08 eV, or 14% of r²SCAN+rVV10's value. RPBE, without dispersion, has the same sign as r²SCAN+rVV10.", "zero_point_term_to_add_eV": {"r²SCAN+rVV10": 0.09}}, {"quantity": "desorption energy of what leaves", "definition": "The energy of the products apart less that of the path's end. It includes the surface's relaxation afterwards, and no barrier to it was searched for.", "eV": {"r²SCAN+rVV10": 1.67, "HSE06-D3(BJ)": 1.65, "rev-vdW-DF2": 1.46, "RPBE": 0.18, "ωB97M-V": 1.74}, "agreement": "The slab's 4 methods with dispersion agree on the sign, and span 0.28 eV, or 17% of r²SCAN+rVV10's value. RPBE, without dispersion, has the same sign as r²SCAN+rVV10."}], "rate_constants": {"about": "log₁₀ of rates in s⁻¹ over one saddle at one site, by harmonic transition-state theory. Each takes its method's energies, and r²SCAN+rVV10's quantum vibrations of the atoms that the zero-point terms cover, with those under 50 cm⁻¹ raised to that. The spread is that of the methods with dispersion. It isn't the whole error, since tunnelling, other paths, anharmonic motion and the other atoms' entropy are left out. None is given where a barrier is too low for the theory, or from a molecule that the method binds by under 3kT. They haven't been checked against measurements, and aren't rates of growth or etching.", "tables": [{"of": "From the gas over the saddle. It's for a free site and an ideal gas at 1 Torr, and holds while adsorbed molecules mostly desorb again. None is given where they would mostly fill the site. The products lie above this saddle, so the whole step can be far slower.", "rates": [{"celsius": 200, "log10_per_second": {"r²SCAN+rVV10": null, "HSE06-D3(BJ)": 5.0, "rev-vdW-DF2": 5.0, "RPBE": 0.8, "ωB97M-V": 3.7}}, {"celsius": 300, "log10_per_second": {"r²SCAN+rVV10": 4.9, "HSE06-D3(BJ)": 4.5, "rev-vdW-DF2": 4.5, "RPBE": 1.0, "ωB97M-V": 3.4}, "spread_in_decades": 1.5}, {"celsius": 400, "log10_per_second": {"r²SCAN+rVV10": 4.5, "HSE06-D3(BJ)": 4.1, "rev-vdW-DF2": 4.2, "RPBE": 1.2, "ωB97M-V": 3.2}, "spread_in_decades": 1.3}]}, {"of": "From the adsorbed complex over the saddle. The molecule can desorb instead, so this doesn't rank gases by how readily they react. The products lie above this saddle, so the whole step can be far slower.", "rates": [{"celsius": 100, "log10_per_second": {"r²SCAN+rVV10": 4.9, "HSE06-D3(BJ)": 4.7, "rev-vdW-DF2": 4.8, "RPBE": 5.7, "ωB97M-V": 3.7}, "spread_in_decades": 1.2}, {"celsius": 200, "log10_per_second": {"r²SCAN+rVV10": 6.5, "HSE06-D3(BJ)": 6.3, "rev-vdW-DF2": 6.4, "RPBE": 7.1, "ωB97M-V": 5.6}, "spread_in_decades": 0.9}, {"celsius": 300, "log10_per_second": {"r²SCAN+rVV10": 7.6, "HSE06-D3(BJ)": 7.4, "rev-vdW-DF2": 7.5, "RPBE": 8.0, "ωB97M-V": 6.8}, "spread_in_decades": 0.8}, {"celsius": 400, "log10_per_second": {"r²SCAN+rVV10": 8.3, "HSE06-D3(BJ)": 8.2, "rev-vdW-DF2": 8.2, "RPBE": 8.7, "ωB97M-V": 7.6}, "spread_in_decades": 0.7}]}, {"of": "Backwards from the path's end over the saddle. The molecule can desorb instead, so this doesn't rank gases by how readily they react.", "rates": [{"celsius": 100, "log10_per_second": {"r²SCAN+rVV10": 10.6, "HSE06-D3(BJ)": 11.0, "rev-vdW-DF2": 10.0, "RPBE": 11.5, "ωB97M-V": 9.2}, "spread_in_decades": 1.8}, {"celsius": 200, "log10_per_second": {"r²SCAN+rVV10": 11.0, "HSE06-D3(BJ)": 11.4, "rev-vdW-DF2": 10.6, "RPBE": 11.7, "ωB97M-V": 9.9}, "spread_in_decades": 1.5}, {"celsius": 300, "log10_per_second": {"r²SCAN+rVV10": 11.3, "HSE06-D3(BJ)": 11.6, "rev-vdW-DF2": 10.9, "RPBE": null, "ωB97M-V": 10.4}, "spread_in_decades": 1.2}, {"celsius": 400, "log10_per_second": {"r²SCAN+rVV10": 11.5, "HSE06-D3(BJ)": 11.7, "rev-vdW-DF2": 11.2, "RPBE": null, "ωB97M-V": 10.7}, "spread_in_decades": 1.0}]}]}, "states": {"about": "All of these are r²SCAN+rVV10's, unless a key names another method. An atom's number is its place in the cell, and a bonded neighbour is any atom within about 1.3 times the sum of the covalent radii, which at a saddle can be a mere contact. Energies count from the surface before the step, with any arriving gas far away. An imaginary wavenumber is from DFT's curvature along a direction that the optimiser's model gave, so its size is a lower limit. Stiff vibrations are the harmonic ones above 1300 cm⁻¹, of the atoms around the reacting bonds alone. Atoms' moments are Hirshfeld's. A slab's gap and edges are those of the whole thin slab at its k-points, surface states and underside included, so they aren't the material's own. Where a molecule has no bound empty level, its LUMO is a state of its box. The dipole is the whole cell's, and is positive where its positive end is on top.", "in_order": [{"state": "the surface before the step", "is": "a minimum", "lengths_Å": {"Co112–N116": 2.0, "Co112–N119": 2.03}, "stiff_vibrations_per_cm": [1328, 1346, 1397, 1535, 2970, 2983, 3688], "bonded_neighbours_Å": {"Co112": "O98 1.85, O104 2.22, N116 2.00, N119 2.03", "N116": "C117 1.31, C114 1.45, Co112 2.00", "N119": "C117 1.35, C120 1.46, Co112 2.03"}, "bader_charges_e": {"Co112": 1.28, "N116": -1.31, "N119": -1.27}, "moments_muB": {"cell": 3.0, "Co112": 2.62}, "gap_eV": {"r²SCAN+rVV10": 2.16, "HSE06-D3(BJ)": 4.21}, "band_edges_from_the_vacuum_eV": {"r²SCAN+rVV10": {"highest_filled": -4.63, "lowest_empty": -2.46}, "HSE06-D3(BJ)": {"highest_filled": -5.47, "lowest_empty": -1.26}}, "dipole_e_Å": 0.6}, {"state": "the arriving gas", "is": "a molecule of NH₃", "lengths_Å": {"N140–H141": 1.01}, "stiff_vibrations_per_cm": [1670, 1671, 3475, 3592, 3594], "bonded_neighbours_Å": {"N140": "H143 1.01, H141 1.01, H142 1.01", "H141": "N140 1.01"}, "bader_charges_e": {"N140": -1.05, "H141": 0.35}, "homo_lumo_gap_eV": {"r²SCAN+rVV10": 6.23, "HSE06-D3(BJ)": 6.76}}, {"state": "the adsorbed complex", "is": "a minimum off the path, the lowest that was found with the gas whole, which may lie at another site", "energy_eV": -1.02, "lengths_Å": {"N140–H141": 1.02, "N140–Co112": 2.06, "H142–Co112": 2.52}, "bonded_neighbours_Å": {"Co112": "O98 1.85, N116 1.98, N140 2.06, N119 2.12", "N140": "H143 1.01, H142 1.02, H141 1.02, Co112 2.06", "H141": "N140 1.02", "H142": "N140 1.02"}, "bader_charges_e": {"Co112": 1.25, "N140": -1.14, "H141": 0.44, "H142": 0.43, "sum over the atoms from the gas": 0.11}, "moments_muB": {"cell": 3.0, "Co112": 2.61, "O98": 0.11}, "gap_eV": {"r²SCAN+rVV10": 2.29, "HSE06-D3(BJ)": 4.55}, "dipole_e_Å": 0.91, "other_bonds_since_the_reactants": "O104–Co112 parted"}, {"state": "the path's start", "is": "a minimum", "energy_eV": -0.97, "lengths_Å": {"H141–N116": 3.03, "Co112–N140": 2.11, "N140–H141": 1.02, "Co112–N116": 2.17, "Co112–N119": 1.99}}, {"state": "the saddle", "is": "a saddle", "energy_eV": -0.31, "lengths_Å": {"H141–N116": 1.26, "Co112–N140": 1.96, "N140–H141": 1.34, "Co112–N116": 2.8, "Co112–N119": 1.99}, "angles_deg": {"N140–H141–N116": 165, "Co112–N116–H141": 49, "H141–N140–Co112": 81, "N116–Co112–N140": 63, "N119–Co112–N140": 102}, "imaginary_wavenumber_per_cm": 1069, "bonded_neighbours_Å": {"Co112": "O98 1.90, O104 2.14, N140 1.96, N119 1.99", "N116": "H141 1.26, C117 1.32, C114 1.45", "N119": "C117 1.35, C120 1.47, Co112 1.99", "N140": "H143 1.01, H142 1.01, H141 1.34, Co112 1.96", "H141": "N116 1.26, N140 1.34"}, "bader_charges_e": {"Co112": 1.28, "N116": -1.3, "N119": -1.26, "N140": -1.23, "H141": 0.52}, "moments_muB": {"cell": 3.0, "Co112": 2.62}, "gap_eV": {"r²SCAN+rVV10": 2.46, "HSE06-D3(BJ)": 4.52}, "dipole_e_Å": 0.56}, {"state": "the path's end", "is": "a minimum", "energy_eV": -0.56, "lengths_Å": {"H141–N116": 1.03, "Co112–N140": 1.88, "N140–H141": 2.03, "Co112–N116": 2.92, "Co112–N119": 2.01}, "bonded_neighbours_Å": {"Co112": "N140 1.88, N119 2.01, O98 1.98, O104 2.16", "N116": "H141 1.03, C117 1.34, C114 1.46", "N119": "C117 1.31, C120 1.47, Co112 2.01", "N140": "H143 1.01, H142 1.02, Co112 1.88", "H141": "N116 1.03"}, "bader_charges_e": {"Co112": 1.24, "N116": -1.27, "N119": -1.27, "N140": -1.23, "H141": 0.47}, "moments_muB": {"cell": 3.0, "Co112": 2.59, "N140": 0.15}, "gap_eV": {"r²SCAN+rVV10": 2.34, "HSE06-D3(BJ)": 4.37}, "dipole_e_Å": 0.48}, {"state": "the surface after the step", "is": "a minimum", "lengths_Å": {"Co112–N140": 1.81}, "stiff_vibrations_per_cm": [1552, 3497, 3598, 3806], "bonded_neighbours_Å": {"Co112": "N140 1.81, O98 1.86, O104 2.14", "N140": "H143 1.01, H142 1.01, Co112 1.81"}, "bader_charges_e": {"Co112": 1.19, "N140": -1.21}, "moments_muB": {"cell": 3.0, "Co112": 2.57, "N140": 0.23}, "gap_eV": {"r²SCAN+rVV10": 2.21, "HSE06-D3(BJ)": 4.07}, "band_edges_from_the_vacuum_eV": {"r²SCAN+rVV10": {"highest_filled": -5.17, "lowest_empty": -2.95}, "HSE06-D3(BJ)": {"highest_filled": -6.23, "lowest_empty": -2.17}}, "dipole_e_Å": 0.07}, {"state": "the leaving gas", "is": "a molecule of C₈H₁₈N₂", "lengths_Å": {"H141–N116": 1.01}, "stiff_vibrations_per_cm": [1349, 1366, 1513, 1669, 2943, 3055, 3608], "bonded_neighbours_Å": {"N116": "H141 1.01, C117 1.37, C114 1.46", "N119": "C117 1.28, C120 1.45", "H141": "N116 1.01"}, "bader_charges_e": {"N116": -1.21, "N119": -1.26, "H141": 0.38}, "homo_lumo_gap_eV": {"r²SCAN+rVV10": 4.92, "HSE06-D3(BJ)": 5.2}}]}, "structures": {"about": "Positions in Å of the reacting groups and the atoms that hold them, with the vacuum along +z. The slab is periodic in its plane, so two bonded atoms may be printed a cell apart. The minima and saddles are r²SCAN+rVV10's.", "the path's start": "O98 1.39 11.33 13.80; O104 4.73 11.54 14.16; Co112 2.68 11.61 15.18; C113 -0.31 9.94 16.80; C114 -0.24 11.46 16.96; C115 -1.24 12.13 16.03; N116 1.11 11.89 16.65; C117 1.55 13.10 16.85; C118 0.90 14.14 17.72; N119 2.65 13.38 16.09; C120 3.58 14.42 16.52; C121 4.52 14.78 15.38; C122 4.39 13.96 17.73; H123 -0.11 9.68 15.75; H124 -1.30 9.57 17.05; H125 0.42 9.44 17.44; H126 -0.49 11.70 18.01; H127 -2.25 11.74 16.18; H128 -1.27 13.21 16.20; H129 -0.94 11.95 15.00; H130 0.58 14.99 17.12; H131 0.04 13.74 18.25; H132 1.61 14.52 18.46; H133 3.02 15.32 16.80; H134 5.16 15.63 15.66; H135 5.17 13.94 15.14; H136 3.97 15.06 14.48; H137 5.07 14.74 18.07; H138 3.74 13.68 18.56; H139 4.98 13.08 17.46; N140 3.03 9.61 15.75; H141 2.10 9.22 15.62; H142 3.68 9.04 15.21; H143 3.26 9.50 16.73", "the saddle": "O98 1.44 11.45 13.75; O104 4.68 11.46 14.12; Co112 2.77 11.60 15.09; C113 -1.07 11.70 18.50; C114 -0.78 12.14 17.07; C115 -1.40 11.19 16.05; N116 0.65 12.20 16.82; C117 1.39 13.29 16.85; C118 0.94 14.53 17.56; N119 2.57 13.25 16.20; C120 3.67 14.14 16.61; C121 4.11 15.04 15.47; C122 4.83 13.30 17.14; H123 -0.62 10.72 18.68; H124 -2.15 11.62 18.68; H125 -0.65 12.41 19.22; H126 -1.23 13.13 16.91; H127 -2.49 11.16 16.16; H128 -1.16 11.51 15.03; H129 -1.01 10.18 16.18; H130 1.25 15.43 17.03; H131 -0.14 14.55 17.67; H132 1.36 14.57 18.56; H133 3.33 14.78 17.43; H134 4.99 15.63 15.75; H135 4.37 14.45 14.59; H136 3.32 15.73 15.17; H137 5.64 13.94 17.50; H138 4.50 12.66 17.95; H139 5.23 12.67 16.34; N140 2.21 10.19 16.34; H141 1.28 11.12 16.63; H142 1.84 9.35 15.90; H143 2.77 9.91 17.13", "the path's end": "O98 1.42 11.66 13.71; O104 4.65 11.43 14.10; Co112 2.76 11.40 15.14; C113 -1.57 12.27 18.11; C114 -0.98 12.46 16.72; C115 -1.57 11.47 15.72; N116 0.47 12.29 16.71; C117 1.41 13.25 16.81; C118 1.03 14.56 17.42; N119 2.62 12.98 16.38; C120 3.73 13.87 16.72; C121 4.07 14.81 15.56; C122 4.94 13.03 17.13; H123 -1.34 11.26 18.47; H124 -2.65 12.39 18.09; H125 -1.15 12.98 18.82; H126 -1.21 13.47 16.37; H127 -2.64 11.60 15.63; H128 -1.11 11.62 14.74; H129 -1.36 10.45 16.03; H130 1.50 15.39 16.89; H131 -0.04 14.71 17.42; H132 1.37 14.60 18.47; H133 3.45 14.48 17.58; H134 4.92 15.45 15.81; H135 4.33 14.23 14.67; H136 3.22 15.44 15.30; H137 5.76 13.68 17.44; H138 4.68 12.37 17.95; H139 5.28 12.43 16.29; N140 2.18 9.90 16.10; H141 0.83 11.36 16.46; H142 1.96 9.04 15.61; H143 2.62 9.62 16.98"}, "notes_on_the_results": {"doubts": ["The path was built on another form of the surface, to which the potential relaxed it. In DFT that lies 0.41 eV above the prepared one, whose place it takes as the reference.", "The search met a form of the surface 0.33 eV below the one that it began from, and energies count from the lower. A state that doesn't share that form may be too high by about as much.", "One of the potential's lowest adsorbed complexes reacted as DFT relaxed it, by this step or another, so there may be a way with no barrier, or a deeper well before the saddle."]}, "run_times": ["search for the lowest product with the learned potential PET-MAD and D3(BJ), 2 runs (143 to 167 atoms): 1,006 to 1,421 s each on 16 vCPUs (AMD EPYC).", "first guesses at the step's saddles with the learned potential PET-MAD and D3(BJ), 2 runs (143 to 167 atoms): 545 to 928 s each on 16 vCPUs (AMD EPYC, Intel Xeon).", "relaxations with a learned potential, and not DFT, 3 runs (115 to 143 atoms): 39 to 54 s each on one shared H100.", "checks of the proposed structures with the learned potential PET-MAD and D3(BJ), 3 runs (143 to 167 atoms): 217 to 1,930 s each on 8 vCPUs (AMD EPYC).", "r²SCAN+rVV10 relaxation in our DFT code, with the learned potential PET-MAD choosing the steps, 19 runs (112 to 143 atoms): 32 to 2,302 s each on 16 vCPUs (AMD EPYC, Intel Xeon).", "r²SCAN+rVV10 single point in our DFT code, with a search for lower electronic states, 22 runs (112 to 143 atoms): 43 to 635 s each on 16 vCPUs (AMD EPYC, AMD EPYC 9755, Intel Xeon, Intel Xeon 6975P-C).", "r²SCAN+rVV10 relaxation of a molecule in our DFT code, with the learned potential PET-MAD choosing the steps, 2 runs (55 atoms): 371 to 1,177 s each on 16 vCPUs (AMD EPYC).", "r²SCAN+rVV10 single point of a molecule in our DFT code, with a search for lower electronic states (55 atoms): 146 s on 16 vCPUs (Intel Xeon).", "search for the step's paths with the learned potential PET-MAD and D3(BJ) (143 atoms): 15,604 s on 16 vCPUs (AMD EPYC).", "searches for saddles and their ends with a learned potential, and not DFT, 3 runs (143 atoms): 41 to 377 s each on one shared H100.", "turning groups about their bonds, with no energies: 2 s on 4 vCPUs (Intel Xeon).", "r²SCAN+rVV10 relaxation of a molecule in our DFT code, with the learned potential PET-MAD choosing the steps, 3 runs (4 to 28 atoms): 14 to 272 s each on 8 vCPUs (AMD EPYC, Intel Xeon).", "r²SCAN+rVV10 single point of a molecule in our DFT code, with a search for lower electronic states, 3 runs (4 to 28 atoms): 18 to 98 s each on 8 vCPUs (AMD EPYC, AMD EPYC 9755).", "r²SCAN+rVV10 search for saddles and their ends in our DFT code, with the learned potential PET-MAD choosing the steps (143 atoms): 6,134 s on 16 vCPUs (Intel Xeon).", "rev-vdW-DF2 single point in our DFT code, with a search for lower electronic states, 2 runs (115 to 139 atoms): 120 to 172 s each on 16 vCPUs (AMD EPYC, Intel Xeon).", "RPBE single point in our DFT code, with a search for lower electronic states, 2 runs (115 to 139 atoms): 75 to 101 s each on 16 vCPUs (AMD EPYC).", "HSE06-D3(BJ) single point in our DFT code, with a search for lower electronic states, 2 runs (115 to 139 atoms): 23 to 28 s each on one H100.", "ωB97M-V single point in our DFT code, with a search for lower electronic states, 2 runs (115 to 139 atoms): 60 to 92 s each on one H100.", "rev-vdW-DF2 single point of a molecule in our DFT code, with a search for lower electronic states, 2 runs (4 to 28 atoms): 10 to 62 s each on 8 vCPUs (AMD EPYC, Intel Xeon).", "RPBE single point of a molecule in our DFT code, with a search for lower electronic states, 2 runs (4 to 28 atoms): 6 to 24 s each on 8 vCPUs (AMD EPYC, Intel Xeon).", "HSE06-D3(BJ) single point of a molecule in our DFT code, with a search for lower electronic states (4 atoms): 11 s on 8 vCPUs (AMD EPYC).", "ωB97M-V single point of a molecule in our DFT code, with a search for lower electronic states (4 atoms): 31 s on 8 vCPUs (AMD EPYC).", "HSE06-D3(BJ) single point of a molecule in our DFT code, with a search for lower electronic states (28 atoms): 18 s on one H100.", "ωB97M-V single point of a molecule in our DFT code, with a search for lower electronic states (28 atoms): 17 s on one H100.", "rev-vdW-DF2 single points on 4 structures in our DFT code, with a search for lower electronic states (143 atoms): 604 s on 16 vCPUs (Intel Xeon).", "RPBE single points on 4 structures in our DFT code, with a search for lower electronic states (143 atoms): 229 s on 16 vCPUs (AMD EPYC).", "HSE06-D3(BJ) single points on 4 structures in our DFT code, with a search for lower electronic states (143 atoms): 94 s on one H100.", "ωB97M-V single points on 4 structures in our DFT code, with a search for lower electronic states (143 atoms): 289 s on one H100.", "r²SCAN+rVV10 force constants by finite differences in our DFT code, 5 runs (115 to 143 atoms): 1,236 to 2,749 s each on 16 vCPUs (AMD EPYC, Intel Xeon).", "r²SCAN+rVV10 force constants by finite differences in our DFT code, 2 runs (4 to 28 atoms): 44 to 804 s each on 8 vCPUs (AMD EPYC, AMD EPYC 9755)."]}